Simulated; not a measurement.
{"formula": "MnPd4Sb", "space_group": "C2/m", "property": "electric field gradients and quadrupole couplings", "method": {"name": "r²SCAN", "program": "our DFT code", "known_error": "In our tests on 74 crystals, none a known magnet or with a U, 83 quadrupole couplings lay typically 10% from the measured ones, but small ones can be far off, and in four salts with nearly degenerate d orbitals Fe's Mössbauer splittings were mostly 1.6 to 3 times too large."}, "notes": ["The gradients are for atoms at rest. Vzz is the tensor's principal value of largest size. A coupling is the size of eQVzz/h, for the isotope's tabulated quadrupole moment Q (Stone, IAEA, INDC(NDS)-0833, 2021). A site's number counts its element's sites in the structure's order.", "Spin–orbit coupling is left out, which can move the gradients at and beside Sb. In our tests it moved some heavy elements' by next to nothing, and Bi's in Bi₂Se₃ by over half.", "The gradients are those of the magnetic state, whose order, uneven filling of the orbitals or slight distortion can give a site a gradient or an asymmetry that the structure's symmetry forbids. Where it makes a site's atoms differ, the largest is given. An NQR line leaves out the hyperfine field of that order, which would split it.", "The remaining notes are on the crystal's structure and ground state.", "r²SCAN can give a metal moments that are too large, or that the real one lacks, and can choose the wrong order."], "caution": "Some of these results are doubtful; see the notes after them.", "values": {"sites": {"Mn": {"Vzz_1e21_V_per_m2": 2.76, "asymmetry": 0.49, "isotope": "55Mn", "quadrupole_coupling_size_MHz": 22.0, "highest_NQR_line_MHz": 6.33}, "Pd1": {"Vzz_1e21_V_per_m2": -3.89, "asymmetry": 0.85, "isotope": "105Pd", "quadrupole_coupling_size_MHz": 62.0, "highest_NQR_line_MHz": 16.8}, "Pd2": {"Vzz_1e21_V_per_m2": -2.43, "asymmetry": 0.9, "isotope": "105Pd", "quadrupole_coupling_size_MHz": 38.9, "highest_NQR_line_MHz": 10.4}, "Sb": {"Vzz_1e21_V_per_m2": -3.82, "asymmetry": 0.48, "Vzz_axis": "at 46° to its shortest bond (to Pd)", "isotope": "121Sb", "quadrupole_coupling_size_MHz": 50.2, "highest_NQR_line_MHz": 14.5}}}, "structure": {"cell": {"a": 9.06, "b": 3.826, "c": 5.795, "beta": 109.06}, "sites": [["Mn", "2a", 0, 0, 0], ["Pd", "4i", 0.3341, 0, 0.1633], ["Pd", "4i", 0.3394, 0, 0.6745], ["Sb", "2c", 0, 0, 0.5]], "relaxed_in": "r²SCAN", "starting_structure": "a calculated one from the Alexandria database"}, "ground_state": {"method": "r²SCAN", "program": "our DFT code", "energy_above_hull_meV_per_atom": 66, "magnetic_order": "ferromagnetic", "kind_of_order_is_decided_in_this_method": false}, "notes_on_the_results": {"notes": ["By Löwdin's projections, Sb's p orbital along the axis of Vzz holds 1.18 electrons, and the two across it 1.11 each on average. These counts move charge from anions to cations, so they compare only between sites with like neighbours, and to about 0.03 electron. In our tests an imbalance of under 0.2 electron followed the gradient poorly.", "The gradient at Pd1 and Pd2 is what is left of large parts that cancel. In our repeats of gradients over 0.3 × 10²¹ V/m² that passed our other checks, our DFT code's and VASP's sizes differed by over a quarter at 3 of 36 sites of Pd and 12 of 55 of Pt.", "At Mn, Pd1 and Pd2, a coarser mesh of k-points may change the gradient by up to a quarter, or by 0.04 × 10²¹ V/m² where it is small.", "Where the asymmetry is near 1, Vzz's sign and axis say little.", "The remaining notes are on the crystal's structure and ground state.", "The magnetic order is undecided, since the lowest states are too close to rank with confidence."]}, "run_times": {"this_property": ["Our DFT code, r²SCAN single point with electric field gradients, 2 runs (6 atoms, spin-polarised): 3.3 min (1,944 k-points) and 6.2 min (4,200 k-points) on 16 vCPUs (Intel Xeon).", "Our DFT code, r²SCAN single point (6 atoms, 1,280 k-points, spin-polarised): 96 s on 16 vCPUs (Intel Xeon).", "Together these used 2.9 vCPU-hours."]}}